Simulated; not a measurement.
{"formula": "CeSi2P6", "space_group": "Cmc2_1", "property": "a calculation that gave no result", "of": {"calculation": "a slab", "settings": {"faces": 3, "most_electrons": 3000, "hybrid_electrons": 1200, "states": true, "thickness": 12, "hybrid": true}, "face": "(0 0 1)", "cut": "1 of 2"}, "method": {"name": "a slab, for the crystal as relaxed in r²SCAN", "program": "dft"}, "notes": ["The remaining notes are on the crystal's structure and ground state.", "r²SCAN leaves the 4f electron of trivalent Ce at the Fermi level, which can make an insulator a metal. A partly filled 4f shell has several states in r²SCAN, and a calculation can end in one that is up to 0.1 eV per atom above the lowest.", "In our tests on intermetallic compounds and pnictides of trivalent Ce, HSE06 narrowed the gap in over a third, and widened it in most others. So the gap in r²SCAN can be too wide as well as too narrow.", "r²SCAN can choose the wrong magnetic order, or give one to a crystal that really has none."], "caution": "Some of these results are doubtful; see the notes after them.", "structure": {"cell": {"a": 10.159, "b": 28.215, "c": 10.396}, "sites": [["Ce", "4a", 0, 0.041, 0], ["Ce", "4a", 0, 0.2342, 0.4614], ["Ce", "4a", 0, 0.3098, 0.9803], ["Ce", "4a", 0, 0.4191, 0.5747], ["Si", "8b", 0.1605, 0.0807, 0.3982], ["Si", "8b", 0.1705, 0.4338, 0.2171], ["Si", "8b", 0.171, 0.1783, 0.191], ["Si", "8b", 0.1771, 0.1649, 0.857], ["P", "4a", 0, 0.0427, 0.2966], ["P", "4a", 0, 0.0773, 0.7201], ["P", "4a", 0, 0.1558, 0.7226], ["P", "4a", 0, 0.2271, 0.1747], ["P", "4a", 0, 0.3186, 0.7003], ["P", "4a", 0, 0.3454, 0.3685], ["P", "4a", 0, 0.4249, 0.9371], ["P", "4a", 0, 0.4689, 0.1131], ["P", "8b", 0.1532, 0.0472, 0.5971], ["P", "8b", 0.1547, 0.3544, 0.2224], ["P", "8b", 0.1598, 0.4576, 0.8228], ["P", "8b", 0.1641, 0.2674, 0.6895], ["P", "8b", 0.1996, 0.4709, 0.4034], ["P", "8b", 0.2022, 0.1565, 0.3985], ["P", "8b", 0.2045, 0.1225, 0.0391], ["P", "8b", 0.2065, 0.242, 0.8866]], "relaxed_in": "r²SCAN", "starting_structure": "a calculated one from the Open Quantum Materials Database"}, "ground_state": {"method": "r²SCAN", "program": "dft", "energy_above_hull_meV_per_atom": 0, "magnetic_order": "ferromagnetic", "kind_of_order_is_decided_in_this_method": false}, "notes_on_the_results": {"notes": ["Those differ slightly, which adds to the error of any difference between the runs, and can by itself fail a check.", "The slab of (0 0 1) gave no values. A run needed more time or memory than it was given.", "The remaining notes are on the crystal's structure and ground state.", "The magnetic order is undecided, since the lowest states are too close to rank with confidence."]}, "run_times": {"this_calculation": ["The learned potential PET-OMat, first guess at the structure, which DFT may not use (72 atoms): 16 s on 4 vCPUs (AMD EPYC).", "The learned potential PET-OMat, screening and relaxations of candidate slabs, 5 runs: from 12 s (at most 96 atoms) to 7.2 min (at most 200 atoms, 6 faces) on 16 vCPUs (AMD EPYC), summing to 14 min.", "r²SCAN relaxation in a fixed cell, with its SCF unconverged (72 atoms, 9 k-points, spin-polarised, cell with vacuum): 19 min on 16 vCPUs (Intel Xeon).", "r²SCAN relaxation in a fixed cell, with its SCF unconverged, 2 runs (216 atoms, 6 k-points, spin-polarised, cell with vacuum): 3.8 to 11 h each on 32 vCPUs.", "r²SCAN relaxation in a fixed cell (72 atoms, 9 k-points, spin-polarised, cell with vacuum, 10 steps): 2.4 h on 32 vCPUs (Intel Xeon).", "r²SCAN single point, 5 runs (spin-polarised): from 48 min (72 atoms, 9 k-points, cell with vacuum) to 7.3 h (144 atoms, 9 k-points, cell with vacuum) on 32 vCPUs (Intel Xeon), summing to 15 h.", "r²SCAN single point (72 atoms, 3×3×3 k-mesh, spin-polarised): 41 min on 16 vCPUs (Intel Xeon).", "r²SCAN single point, with its SCF unconverged, 6 runs (spin-polarised): from 78 min (144 atoms, 9 k-points, cell with vacuum) to 5.0 h (144 atoms, 36 k-points, cell with vacuum) on 32 vCPUs (Intel Xeon), summing to 16 h.", "r²SCAN single point, with its SCF unconverged, 2 runs (72 atoms, spin-polarised): 42 min (36 k-points) and 42 min (24 k-points) on 16 vCPUs (Intel Xeon).", "r²SCAN single point, out of memory, 3 runs (spin-polarised): from 3 s (144 atoms, 36 k-points, cell with vacuum) to 4 s (72 atoms, 168 k-points) on 32 vCPUs (Intel Xeon), summing to 10 s.", "r²SCAN single point, out of memory (216 atoms, 24 k-points, spin-polarised, cell with vacuum): 26 s on 16 vCPUs (Intel Xeon).", "r²SCAN single point, 5 runs (spin-polarised, cell with vacuum): from 36 min (144 atoms, 24 k-points) to 3.7 h (216 atoms, 24 k-points) on 32 vCPUs (Intel Xeon), summing to 7.9 h.", "r²SCAN single point (144 atoms, 6 k-points, spin-polarised, cell with vacuum): 33 min on 16 vCPUs (Intel Xeon).", "r²SCAN relaxation in a fixed cell (144 atoms, 6 k-points, spin-polarised, cell with vacuum, 17 steps): 89 min on 16 vCPUs (Intel Xeon).", "r²SCAN relaxation in a fixed cell, 3 runs (spin-polarised, cell with vacuum): from 16 min (144 atoms, 6 k-points, 8 steps) to 84 min (216 atoms, 12 k-points, 9 steps) on 32 vCPUs (Intel Xeon), summing to 2.0 h.", "r²SCAN relaxation in a fixed cell, out of memory (216 atoms, 6 k-points, spin-polarised, cell with vacuum): 7 s on 32 vCPUs (Intel Xeon).", "r²SCAN single point with band energies, 2 runs (72 atoms, bands at 1 k-point, spin-polarised): 37 min (6 k-points) and 38 min (15 k-points) on 16 vCPUs (Intel Xeon).", "HSE06 single point with band energies, with its SCF unconverged (72 atoms, 6 k-points, bands at 2 k-points, spin-polarised): 7.2 min on 32 vCPUs (AMD EPYC).", "HSE06 single point with band energies, 2 runs (72 atoms, 6 k-points, bands at 2 k-points, spin-polarised): 98 min to 2.4 h each on 32 vCPUs (AMD EPYC).", "PBEsol+U single point, 2 runs (72 atoms, 4 k-points, spin-polarised): 48 s to 9.6 min each on 16 vCPUs (AMD EPYC).", "PBEsol+U search for the lowest filling of the orbitals (72 atoms, 4 k-points, spin-polarised, light settings): 4.5 min on 16 vCPUs (AMD EPYC).", "Together these used 2064 vCPU-hours."]}}